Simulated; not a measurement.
{"formula": "Li2GeV2SiO10", "space_group": "Pm", "property": "effective masses", "method": {"name": "r²SCAN without spin–orbit coupling or phonons, as the bare bands' conductivity masses, averaged over each edge's carriers at 300 K", "program": "The DFT code and BoltzTraP2 26.3.1"}, "notes": ["A carrier's mass is the harmonic mean over directions.", "The distance to the next band is the least at one k-point, among the states within 0.1 eV of the edge.", "Coordinates of k are in the reciprocal axes of the conventional cell.", "The remaining notes are on the crystal's structure and ground state.", "In our tests on thirteen oxides of pentavalent V, the gap in r²SCAN was from 13% narrower than the measured one to 30% wider, and more often wider."], "caution": "Some of these results are doubtful; see the notes after them.", "structure": {"cell": {"a": 4.655, "b": 6.237, "c": 6.427, "beta": 94.14}, "sites": [["Li", "2c", 0, 0.2583, 0], ["Ge", "1a", 0.4834, 0, 0.7447], ["V", "1a", 0.6084, 0, 0.2417], ["V", "1b", 0.3941, 0.5, 0.7382], ["Si", "1b", 0.5184, 0.5, 0.2379], ["O", "1a", 0.2666, 0, 0.1927], ["O", "1a", 0.6658, 0, 0.5175], ["O", "1a", 0.7443, 0, 0.9526], ["O", "1b", 0.2722, 0.5, 0.0467], ["O", "1b", 0.3705, 0.5, 0.461], ["O", "1b", 0.7341, 0.5, 0.7995], ["O", "2c", 0.2585, 0.2247, 0.757], ["O", "2c", 0.7207, 0.2866, 0.225]], "relaxed_in": "r²SCAN", "starting_structure": "a calculated one from the Alexandria database"}, "values": {"electron_mass_mₑ": 6.1, "electron_masses_by_direction_mₑ": {"along b": 3.3, "normal to the ab plane": 7.1, "along a": 22}, "electron_density_of_states_mass_mₑ": 7.1, "effective_density_of_conduction_states_at_300_K_per_cm3": 4.8e+20, "conduction_bottom_at": "zone-boundary point k = (0, 0.5, 0.5)", "distance_to_the_next_conduction_band_eV": 0.04, "hole_mass_mₑ": 2.2, "hole_masses_by_direction_mₑ": {"at 8° from c": 1.3, "along b": 1.9, "at 8° from the normal to the bc plane": 13}, "hole_density_of_states_mass_mₑ": 2.8, "effective_density_of_valence_states_at_300_K_per_cm3": 1.2e+20, "valence_top_at": "Γ", "distance_to_the_next_valence_band_eV": 0.48}, "ground_state": {"method": "r²SCAN", "program": "dft", "energy_above_hull_meV_per_atom": 51, "magnetic_order": "none"}, "notes_on_the_results": {"notes": ["The remaining notes are on the crystal's structure and ground state.", "Learned potentials relaxed some other structures of this formula and put them higher, and DFT didn't calculate them, so one may still be lower."], "on_the_method": {"known_error": "We have no test on bands as narrow as its electrons', whose masses depend strongly on the functional, and whose real carriers often hop as small polarons, while in our tests the holes' masses of nine semiconductors were 13% off HSE06's."}}, "run_times": {"this_property": ["r²SCAN single point with band energies, 5 runs (16 atoms, 48 k-points): from 12 s (bands at 87 k-points) to 30 s (bands at 234 k-points) on 16 vCPUs (Intel Xeon), summing to 1.9 min.", "BoltzTraP2, band interpolation and Boltzmann transport (16 atoms, 5 bands, 573 irreducible k-points): 9 s on 4 vCPUs (AMD EPYC).", "Together these used 32 vCPU-minutes."]}}